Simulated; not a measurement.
{"formula": "EuInI3", "space_group": "Cmcm", "property": "refractive index and optical absorption", "method": {"name": "r²SCAN+rVV10 by independent particles, moved to HSE06's gap, without excitons, local fields, phonons or spin–orbit coupling", "program": "dft", "known_error": "We have no test on magnets, and in our tests on 54 other crystals with direct gaps over 1.2 eV, it missed the refractive index measured below the gap by 3% on average."}, "notes": ["The onsets share the error of HSE06's gap. In our tests on three rock-salt chalcogenides of divalent europium, HSE06's gap was 1 to 1.5 eV narrower than the measured one, and we have no test on its other compounds.", "Coordinates of k are in the reciprocal axes of the conventional cell.", "The remaining notes are on the crystal's structure and ground state.", "r²SCAN can make the volume of a compound of divalent Eu 5% too small.", "r²SCAN puts europium's filled 4f states too high, so the real gap may be much wider than r²SCAN's.", "With spin–orbit coupling a gap in r²SCAN+rVV10 is usually too narrow, so it needn't be nearer the real one than the gap without.", "r²SCAN+rVV10 can choose the wrong magnetic order, or give one to a crystal that really has none."], "caution": "Some of these results are doubtful; see the notes after them.", "values": {"refractive_index_at_long_wavelengths": 2.07, "electronic_permittivity": 4.3, "refractive_index_at_589_nm": 2.16, "refractive_index_at_589_nm_by_polarisation": {"along a": 2.2, "along b": 2.15, "along c": 2.12}, "birefringence_at_long_wavelengths": 0.061, "birefringence_at_589_nm": 0.079, "abbe_number": 15, "onset_of_direct_absorption_at_1_per_μm_eV": 2.93, "onset_above_band_gap_eV": 0.11, "onset_of_direct_absorption_at_10_per_μm_eV": 3.67, "direct_absorption_at_589_nm_per_μm": 0, "efficiency_of_an_ideal_solar_cell_0.5_μm_thick_by_direct_absorption_percent": 5.3}, "structure": {"cell": {"a": 4.648, "b": 14.97, "c": 11.763}, "sites": [["Eu", "4a", 0, 0, 0], ["In", "4c", 0, 0.2514, 0.25], ["I", "4c", 0, 0.9163, 0.25], ["I", "8f", 0, 0.3576, 0.5591]], "relaxed_in": "r²SCAN+rVV10", "starting_structure": "a calculated one, made by putting other elements into a structure from the Materials Project or the Crystallography Open Database and relaxing it with the learned potential PET-OMat"}, "ground_state": {"method": "r²SCAN+rVV10", "program": "dft", "energy_above_hull_meV_per_atom": 20, "magnetic_order": "ferromagnetic", "kind_of_order_is_decided_in_this_method": false}, "notes_on_the_results": {"notes": ["Every transition is moved up by 1.93 eV, which makes the least direct gap 2.82 eV, as in HSE06. That is also its band gap.", "The transition across r²SCAN+rVV10's least direct gap, at the zone-boundary point k = (0, 1, 0), is weak: its Kane energy 2|p|²/m is 0.16 eV, as a mean over polarisations (0.44 along a, 0.01 along b and 0.02 along c). That is summed over the 4 transitions within about 0.03 eV of the lowest. The first transition at that point whose mean Kane energy is 1 eV or more lies 2.98 eV higher.", "Some polarisation reaches 1 per μm at 2.85 eV, and at 3.13 eV all of them do, a spread of 0.28 eV. By axis, it is first reached at 2.85 eV along a, 3.13 eV along b and 3.13 eV along c.", "Up to 10 eV, the mean ε₂, smoothed by 0.1 eV, has peaks of 1.1 at 3.7 eV and 11 at 6.7 eV.", "Sunlight (AM1.5G) offers 2.9 mA/cm² above the band gap of 2.82 eV, of which a film 500 nm thick on a mirror, with no reflection at its front, absorbs 2.3. With only the radiative loss of a perfect absorber with that gap, a film's efficiency would be 5.3%. That is as uncertain as the absorption near the edge.", "The shift exceeds the gap that it corrects, so the strength of the absorption near the edge is uncertain. Where that absorption is strong, the index is uncertain too, even at long wavelengths. In a magnet one shift for all transitions is crude, and those within an ion's own shell, which colour many such crystals, are missing. If p, d or f levels of I form a band edge, spin–orbit coupling mixes them, which can brighten a weak or forbidden transition, though not one that parity forbids, and can shrink the spread between polarisations. r²SCAN+rVV10 misplaces the f levels of Eu, so the transitions from or to them are unreliable.", "Spin–orbit coupling, which is left out, narrows the band gap by an estimated 0.30 eV, and may move the onsets by as much. The Abbe number would be lower, with the edge so near to blue light.", "The remaining notes are on the crystal's structure and ground state.", "The magnetic order is undecided, since the lowest states are too close to rank with confidence.", "The gap depends on the order: in r²SCAN+rVV10 and on the same k-points, another state, with opposed spins and no net moment, has a gap that is 0.10 eV wider."]}, "run_times": {"this_property": ["HSE06 single point with band energies (10 atoms, 24 k-points, bands at 3 k-points, spin-polarised): 30 s on 16 vCPUs (AMD EPYC).", "r²SCAN+rVV10 single point with independent-particle optics (10 atoms, 96 k-points, 181 bands, k·p interpolation between the k-points, spin-polarised): 49 s on 16 vCPUs (AMD EPYC).", "r²SCAN+rVV10 single point with independent-particle optics (10 atoms, 96 k-points, 1 k-point for the optics, 43 empty bands, spin-polarised): 30 s on 16 vCPUs (AMD EPYC).", "Together these used 29 vCPU-minutes."]}}